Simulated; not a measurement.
{"formula": "RhSBr", "space_group": "F-43m", "property": "band gap", "method": {"name": "HSE06, without phonons or spin–orbit coupling, but for the values that name the coupling", "program": "dft", "known_error": "In our tests on 13 compounds of Ru, Rh or Os without moments, to which it gave under 2.3 eV, HSE06's gap was always wider than the measured one, by 0.35 eV on average."}, "structure": {"cell": {"a": 10.32}, "sites": [["Rh", "16e", 0.1175, 0.1175, 0.1175], ["S", "16e", 0.8958, 0.8958, 0.8958], ["Br", "16e", 0.3718, 0.3718, 0.3718]], "relaxed_in": "r²SCAN", "starting_structure": "a guess, made by putting other elements into another crystal's structure, and relaxing or resizing it with learned potentials"}, "values": {"band_gap_eV": 2.07, "gap_type": "direct", "valence_top_at": "X", "conduction_bottom_at": "X", "least_direct_gap_eV": 2.07, "band_gap_with_spin_orbit_eV": 2.01}, "ground_state": {"method": "r²SCAN", "program": "dft", "energy_above_hull_meV_per_atom": 2, "band_gap_eV": 1.13, "magnetic_order": "none"}, "notes_on_the_results": {"notes": ["The gap with spin–orbit coupling is HSE06's, less the 0.06 eV that the coupling takes from the gap in r²SCAN on this structure."]}, "run_times": {"this_property": ["HSE06 single point (12 atoms, 4×4×4 k-mesh): 28 s on 16 vCPUs (Intel Xeon).", "r²SCAN+SOC single point with band energies (12 atoms, 4×4×4 k-mesh, with a search for the band edges over many further k-points): 18 s on 16 vCPUs (Intel Xeon).", "Together these used 12 vCPU-minutes.", "Of these, the runs added for a study of the band edges with spin–orbit coupling (methods run: r²SCAN+SOC) used 4.8 vCPU-minutes.", "A calculation may also rest on runs that weren't added for it."]}}